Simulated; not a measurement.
{"step": "MoH2(EtCp)2* → MoH2(EtCp)* + (EtCp)*", "covered_by": "CO*, 16 in the cell, or 9.1 a nm²", "abbreviations": {"EtCp": "ethylcyclopentadienyl, C7H9"}, "face": "Mo(110)", "about": "Part of a network of reactions for the thermal atomic layer deposition of Mo on itself. The slab was cut from the crystal at rev-vdW-DF2's lattice (a = 3.149 Å), and is 6.7 Å thick, with its lowest 50% of atoms held. In rev-vdW-DF2's tests of this slab with Cl, CO and an adatom, a finer k-mesh than the energies' moved an energy of adsorption by up to 0.03 eV (1.5%), a wider cell (where the site was the same) by 0.02 eV (0.8%), and more held layers by 0.02 eV (0.9%), where the percentages are of those energies' mean size. ", "method": "Plane-wave PAW DFT in our DFT code. rev-vdW-DF2 made the structures and vibrations, from starts that learned potentials proposed, and r²SCAN+rVV10, optB88-vdW and RPBE are single points on those structures. optB88-vdW is close kin to rev-vdW-DF2, so their agreement shows little. RPBE has no dispersion, so it binds large fragments too weakly, to the slab and to each other. A star marks what is adsorbed. Energies are electronic, with no zero-point energy unless they say so. PET-MAD ran with D3 dispersion. The slab is Mo100, with its lowest 50 atoms held, in a cell of 1.75 nm² by 27.5 Å, with a dipole correction. Its k-mesh is 2×2 shifted for structures and 3×3 for energies, which are extrapolated from a Gaussian smearing of 0.2 eV. Each energy had a search for lower electronic states. rev-vdW-DF2's also tested for a magnet, and the other methods have spin only where it found one. In a bond or a structure the slab's atoms are marked (s) and the layer's (l), and z is from the slab's highest atom under the layer alone. Atoms count as bonded within 1.22 times the sum of their covalent radii plus 0.1 Å, and hollows of different stacking aren't told apart. Wavenumbers are with the slab held still, so by the reduced mass the stretch of a bond to one of its atoms is too low, by up to about half where that atom is much the lighter. The layer is held still too, so the stretch of a heavy atom's bond to one of its light atoms can be several times too low. The layer's copies are spectators, and whatever the equation names is added to them. Every structure has that same count, which stay whole on the slab but are arranged anew, and its energy is taken against the layer alone, as its own search arranged it, which needn't be the lowest way. What is added can squeeze the spectators into the rest of a small cell, which can cost more than on a wide face at this coverage. Only a metal atom that is added, bare or in a complex, may bond to spectators, and not if one of its ligands is their like. Any other bond to one counts as another species, and so as another step. Whether such a layer would form, or last at a process's temperature, isn't tested here. Each reactant and product is at its lowest found, in a cell of its own with the whole layer. But MoH2(EtCp)2* was sought by landing the free molecule, so a lower form may lie behind a barrier. A path may pass through such a form, and the values still count from the given one.", "the_layer_alone_in_rev-vdW-DF2": {"copies_by_their_bonds": {"C to 1 Mo": 5, "C to 3 Mo": 4, "C to 2 Mo": 3, "C to 2 Mo; O to 1 Mo": 2, "C to 3 Mo; O to 1 Mo": 1, "C to 4 Mo; O to 2 Mo": 1}}, "search": "The learned potential PET-MAD began 32 scans, tried tops in 64 further arrangements of the spectators, and refined the lowest. Another search began from a low pose of MoH2(EtCp)2* that DFT had relaxed. DFT tried only the lowest few paths, and a lower one may exist. Moves between sites, of the spectators too, are taken to be faster than the step.", "known_errors": ["Against 15 barriers of small molecules on Ru, Rh, Ir and NiAl, derived from measurements (three are those of functionals that match molecular beams, one of them RPBE), the mean absolute error was 0.41 eV (46% of the mean size) in rev-vdW-DF2, 0.50 (55%) in r²SCAN+rVV10, 0.35 (39%) in optB88-vdW and 0.16 (18%) in RPBE. On average rev-vdW-DF2 put the 7 from the gas 0.56 eV (77%) too low, the 5 splittings on the surface 0.29 eV (31%) too low and the 3 recombinations 0.28 eV (22%) too high. In rev-vdW-DF2, 29 differences between them of over 0.2 eV (0.87 on average) were 58% off, and 86% had the right sign. So rev-vdW-DF2 missed our pass mark (0.2 eV and 25%, with differences under 50% off and 85% right in sign). RPBE met it. Trends between faces are barely tested. No measured case had a halogen, a precursor or a large ligand, or was on Mo or a silicide.", "In all 26 whole reactions that were checked against tabulated enthalpies (of metal halides, carbonyls and RuO₄), all four methods put the way from the gaseous precursor to the film too far uphill, by a mean 1.6 to 1.9 eV a molecule (47% to 57% of the mean size). Their spread doesn't show this error, and how it's shared among the steps is unknown.", "That check is of clean faces. Among spectators only two values were checked, water's binding among O on Ru and CO's barrier to burning among O on Rh (with 0.44 of a layer, against the measured 0.5), and the mean absolute error was 0.18 eV (20% of the mean size) in rev-vdW-DF2, 0.33 (37%) in r²SCAN+rVV10, 0.18 (21%) in optB88-vdW and 0.27 (30%) in RPBE. These are too few for a pass.", "A lower arrangement may exist. A fragment that is no step's reactant has seldom had such a start.", "Of 161 random states and tops on covered faces, a search twice as long from another seed found one lower by over 0.1 eV for 29 (18%), by 1.12 eV at most, and only a higher one for 25. It found one for 1 of the 2 that had none.", "In 14 random cases with no spin in the narrower cells, VASP's r²SCAN+rVV10 gave the saddles' heights over their two ends within 0.008 eV of this program's on average (1.0% of their mean size), and 0.04 eV at worst."], "outcome": "On the lowest proposed path DFT found no saddle, and its start relaxed straight to the products. The top is no stationary point: DFT relaxed it with its reacting coordinates held where PET-MAD's path was highest, and with springs on any other bond within the adsorbate that was about to part.", "top_above_the_reactants_eV": {"covered": {"rev-vdW-DF2": 1.14, "r²SCAN+rVV10": 1.2, "optB88-vdW": 1.2, "RPBE": 1.37, "range": "0.23 eV, 19% of their mean size (0.06 eV without RPBE)"}, "clean": {"rev-vdW-DF2": 0.36, "r²SCAN+rVV10": 0.38, "optB88-vdW": 0.28, "RPBE": 0.42}}, "top_above_the_free_molecule_eV": {"covered": {"rev-vdW-DF2": -2.2, "r²SCAN+rVV10": -2.6, "optB88-vdW": -2.04, "RPBE": 2.25, "range": "4.85 eV, 213% of their mean size (0.56 eV without RPBE)", "signs": "differ, but only by RPBE's"}, "clean": {"rev-vdW-DF2": -4.41, "r²SCAN+rVV10": -4.84, "optB88-vdW": -4.31, "RPBE": -1.75}}, "entrance": "PET-MAD pressed the molecule through the layer onto the slab and lifted it off in several ways, and DFT relaxed only the highest point of the lowest one or two, with the height of its centre held and springs that keep its bonds from stretching far, which can raise it. A point whose layer then moved by over 0.8 Å is passed over, so the easiest way in may be lower. It lay 4.5 Å from the slab, and at -0.82 eV against the free molecule in rev-vdW-DF2. So no clear barrier over the gas was seen, but the potential may hide one further in. The layer moved by up to 0.4 Å in that relaxation, so a point further in may lie higher.", "rates": {"about": "By transition-state theory, at kT/h over the highest in free energy of the top and the two sides, with no tunnelling, diffusion or count of equivalent paths. Where two fragments meet, a constant is per site, and is to be multiplied by both coverages. The adsorbate's atoms vibrate harmonically on a rigid slab, with imaginary modes and those under 50 cm⁻¹ raised to that, which understates the entropy of what is loosely bound. They leave out the layer's own vibrations and the entropy of its arrangements. The products apart have no energy here, so no rise to them is counted.", "°C": [200, 300, 400], "forward": {"rev-vdW-DF2_zero_point_change_to_the_top_eV": 0.01, "rev-vdW-DF2_prefactor_over_the_top_at_300_°C_per_s": "4.2e+11", "log10_rate_constant_per_s": {"rev-vdW-DF2": [-0.7, 1.5, 3.0], "r²SCAN+rVV10": [-1.3, 0.9, 2.5], "optB88-vdW": [-1.2, 1.0, 2.6], "RPBE": [-3.0, -0.5, 1.3], "range": [2.3, 2.0, 1.7], "range_without_RPBE": [0.6, 0.6, 0.5]}}, "from_the_gas": {"about": "Of an ideal gas that is trapped at every collision, and then either leaves or takes this step, on 15 sites a nm². It assumes a free way to where the path begins, which may be a ready hole in the layer, so the real chance may be orders of magnitude lower.", "collisions_per_site_and_s_at_10_Pa": [4800.0, 4400.0, 4000.0], "log10_chance_per_collision_if_the_way_in_is_free": {"rev-vdW-DF2": [0.0, 0.0, 0.0], "r²SCAN+rVV10": [0.0, 0.0, 0.0], "optB88-vdW": [0.0, 0.0, 0.0], "RPBE": [-32.4, -28.2, -25.1], "range": [32.4, 28.2, 25.1], "range_without_RPBE": [0.0, 0.0, 0.0]}}}, "in_rev-vdW-DF2": {"apart": {"MoH2(EtCp)2*": "Mo to 3 Mo; C to 1 Mo; C to 2 Mo (×4); H to 1 Mo (×2); Mo to a spectator's C"}, "along_the_path": {"top": {"eV_against_the_top_on_the_structures_mesh": 0.0, "parting_Mo1–C14_Å": 2.89, "bonded": "Mo to 4 Mo; C to 1 Mo (×2); C to 3 Mo; C to 2 Mo (×2); H to 2 Mo; H to 1 Mo; Mo to a spectator's C"}, "after": {"eV_against_the_top_on_the_structures_mesh": -0.09, "parting_Mo1–C14_Å": 3.18, "bonded": "Mo to 4 Mo; C to 1 Mo (×2); C to 3 Mo; C to 2 Mo (×2); H to 2 Mo (×2); Mo to a spectator's C"}}, "at_the_top": {"bonds_to_the_slab_Å": {"Mo1–Mo(s)": [2.74, 2.84, 2.95, 3.3], "C9–Mo(s)": [2.23], "C10–Mo(s)": [2.42, 2.65, 2.66], "C12–Mo(s)": [2.27, 2.43], "C14–Mo(s)": [2.15], "C16–Mo(s)": [2.4, 2.6], "H34–Mo(s)": [1.92, 2.11], "H35–Mo(s)": [1.88]}, "own_bonds_Å": {"C2–C6": 1.53, "C6–C9": 1.52, "C9–C10": 1.49, "C10–C12": 1.5, "C12–C14": 1.48, "C9–C16": 1.46, "C14–C16": 1.48, "C18–C22": 1.53, "Mo1–C25": 2.43, "C22–C25": 1.5, "Mo1–C26": 2.36, "C25–C26": 1.42, "Mo1–C28": 2.33, "C26–C28": 1.43, "Mo1–C30": 2.38, "C28–C30": 1.43, "Mo1–C32": 2.41, "C25–C32": 1.43, "C30–C32": 1.42, "Mo1–H34": 1.86, "Mo1–H35": 1.84}, "bader_charge_e": -0.48, "bader_charges_e": {"Mo1": 1.09, "C2": 0.03, "C6": 0.07, "C9": -0.17, "C10": -0.31, "C12": -0.3, "C14": -0.26, "C16": -0.27, "C18": 0.03, "C22": 0.07, "C25": -0.11, "C26": -0.11, "C28": -0.13, "C30": -0.12, "C32": -0.15}, "work_function_eV": {"the_layer_alone": 6.41, "with_it": 5.25}, "wavenumbers_cm-1": "51 76 84 96 106 120 132 149 162 185 206 209 214 224 231 251 267 284 313 330 346 357 382 426 427 498 535 562 579 592 616 621 630 690 749 760 781 801 827 842 852 857 897 907 921 931 938 951 959 963 977 1023 1030 1034 1037 1047 1052 1055 1058 1071 1098 1165 1178 1179 1202 1210 1227 1241 1252 1277 1281 1302 1305 1321 1353 1357 1371 1375 1397 1418 1430 1442 1447 1452 1459 1460 1470 2935 2939 2953 2972 2987 3005 3023 3024 3034 3035 3059 3105 3112 3123 3140 3157 3164 3174", "to_the_nearest_spectators_Å": ["Mo1–C(l) 2.01", "H11–O(l) 2.07", "H31–O(l) 2.11"], "structure_Å": "Mo1 0.00 0.00 2.09; C2 4.95 -1.63 4.61; H3 4.64 -0.58 4.63; H4 4.07 -2.27 4.78; H5 5.64 -1.79 5.45; C6 5.65 -1.98 3.30; H7 6.08 -2.99 3.40; H8 6.49 -1.30 3.14; C9 4.68 -2.01 2.12; C10 4.06 -3.32 1.81; H11 4.46 -4.16 2.38; C12 2.58 -3.14 1.84; H13 1.98 -3.87 2.39; C14 2.33 -1.72 2.16; H15 1.77 -1.50 3.07; C16 3.62 -1.01 1.98; H17 3.75 -0.05 2.46; C18 2.00 1.90 5.63; H19 2.98 2.03 6.10; H20 1.94 2.64 4.82; H21 1.23 2.14 6.38; C22 1.85 0.48 5.10; H23 2.66 0.27 4.40; H24 1.97 -0.25 5.92; C25 0.51 0.21 4.46; C26 -0.45 1.19 4.08; H27 -0.31 2.26 4.11; C28 -1.64 0.52 3.66; H29 -2.57 1.00 3.36; C30 -1.42 -0.88 3.78; H31 -2.14 -1.67 3.58; C32 -0.10 -1.07 4.25; H33 0.35 -2.04 4.46; H34 -1.53 -0.58 1.20; H35 1.70 0.42 1.53; Mo(s) -0.65 -1.60 -0.17; Mo(s) -1.60 1.04 -0.15; Mo(s) 2.01 -1.62 0.04; Mo(s) 1.17 0.97 -0.19; Mo(s) 4.76 -1.56 -0.06; Mo(s) 2.94 -4.13 -0.18; Mo(s) 5.63 -4.16 -0.15; C(l) -0.14 1.88 1.40; O(l) 5.39 -5.98 2.69; O(l) -3.29 -3.24 2.76"}}, "notes": ["In RPBE the reactant lies above the free molecule at this structure, so barriers and rates from that state mean little there."], "doubts": ["Some of these results are doubtful; see the notes after them."], "notes_on_the_results": {"doubts": ["MoH2(EtCp)2* has a ring that lies on the surface, and holds its Mo by only one carbon, so it's well on the way to splitting.", "In rev-vdW-DF2 1 of 6 starts of MoH2(EtCp)2* didn't stay as they were. The lowest of those became MoH2(EtCp)* + (EtCp)*, 1.03 eV above the given state, which may be short-lived.", "MoH2(EtCp)2* on the clean face has a ring that lies on the slab, and holds its Mo by only one carbon, so it's well on the way to splitting.", "On PET-MAD 36 of 112 starts of MoH2(EtCp)2* on the clean face broke up, so it may split as it lands. Its state is only the lowest that stayed whole.", "Another path has a saddle in rev-vdW-DF2, at +0.78 eV from this top."]}, "run_times": ["a search for a fragment's layers with the learned potential PET-MAD (166 atoms): 9,360 s on 16 vCPUs (AMD EPYC).", "anneals by molecular dynamics, and relaxations with a learned potential, and not DFT (132 atoms): 78 s on one shared H100.", "relaxations with a learned potential, and not DFT (132 atoms): 2 s on one shared H100.", "rev-vdW-DF2 relaxation of a slab in our DFT code, 4 runs (132 atoms): 332 to 587 s each on 16 vCPUs (AMD EPYC, Intel Xeon).", "rev-vdW-DF2 single point on a slab in our DFT code, with a search for lower electronic states, 2 runs (132 atoms): 164 to 453 s each on 16 vCPUs (AMD EPYC, Intel Xeon).", "a search for a fragment's poses with the learned potential PET-MAD (135 atoms): 2,221 s on 16 vCPUs (Intel Xeon).", "a search for a step's saddles with the learned potential PET-MAD, 3 runs (135 to 167 atoms): 2,682 to 6,215 s each on 16 vCPUs (AMD EPYC, Intel Xeon).", "a search for a fragment's poses among spectators with the learned potential PET-MAD (167 atoms): 2,790 s on 16 vCPUs (AMD EPYC).", "rev-vdW-DF2 search for a saddle and its ends in our DFT code, with the learned potential PET-MAD choosing the steps, 2 runs (167 atoms): 2,422 to 6,407 s each on 16 vCPUs (AMD EPYC, Intel Xeon).", "a run of our DFT code that needed more memory, 2 runs (132 to 167 atoms): 184 to 203 s each on 16 vCPUs (AMD EPYC).", "rev-vdW-DF2 single point on a slab in our DFT code, with a search for lower electronic states, 2 runs (132 to 167 atoms): 324 to 1,333 s each on 32 vCPUs (AMD EPYC, Intel Xeon).", "r²SCAN+rVV10 single point on a slab in our DFT code, with a search for lower electronic states, 2 runs (132 to 167 atoms): 353 to 651 s each on 16 vCPUs (AMD EPYC, Intel Xeon).", "optB88-vdW single point on a slab in our DFT code, with a search for lower electronic states, 2 runs (132 to 167 atoms): 203 to 271 s each on 16 vCPUs (Intel Xeon).", "RPBE single point on a slab in our DFT code, with a search for lower electronic states, 2 runs (132 to 167 atoms): 174 to 350 s each on 16 vCPUs (Intel Xeon).", "rev-vdW-DF2 relaxation of a held top in our DFT code, with the learned potential PET-MAD choosing the steps (167 atoms): 1,034 s on 16 vCPUs (AMD EPYC).", "rev-vdW-DF2 force constants of an adsorbate by finite differences in our DFT code, 6 runs (167 atoms): 1,701 to 6,028 s each on 16 vCPUs (AMD EPYC, Intel Xeon)."]}